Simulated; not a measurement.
{"formula": "Na3MnCr3O8", "space_group": "R-3m", "property": "magnetic ground state among collinear orders", "method": {"name": "r²SCAN+U (U = 1.7 eV on Mn and 1 eV on Cr)", "program": "dft", "known_error": "On oxides and halides with a U in our tests, it told rightly whether a magnet has a net moment or is an antiferromagnet in 158 of 184, missed measured ordered moments by 0.3 μB on average, and gave an order to 10 of 11 that really have none. Its competing phases and elements may have used any of our builds. Put on one zero, their energies agreed within 0.13 meV per atom in nine of ten, but about one magnetic run in fifty ended in another state."}, "notes": ["The moments are spins alone, and a site's is that within a sphere whose radius is about 0.4 of its atom's shortest bond.", "In our tests on oxides, the gap in r²SCAN with a U missed measured ones by 0.5 eV on average, and was about as often too wide as too narrow."], "caution": "Some of these results are doubtful; see the notes after them.", "values": {"magnetic_order": "antiferromagnetic", "kind_of_order_is_decided_in_this_method": true, "net_moment_μB_per_formula_unit": 0.0, "site_moments_μB": {"Mn": [2.71, -2.71], "Cr": [2.43, -2.43]}, "list_of_orders": [{"order": "the ground state's order (spins opposed in 1/3 of the Cr–Mn pairs at 2.95 Å, 2/3 at 5.11 Å and 2/3 at 5.63 Å)", "energy_meV_per_magnetic_atom": -7.7}, {"order": "spins opposed in 1/3 of the Cr–Mn pairs at 2.95 Å, 1/3 at 5.11 Å and 2/3 at 5.63 Å", "energy_meV_per_magnetic_atom": -4.8}, {"order": "spins opposed in 1/3 of the Cr–Mn pairs at 2.95 Å, 1/3 at 5.11 Å and 1/3 at 5.63 Å", "energy_meV_per_magnetic_atom": -4.7}, {"order": "spins opposed in 2/3 of the Cr–Mn pairs at 2.95 Å, 1/3 at 5.11 Å and 1/3 at 5.63 Å", "energy_meV_per_magnetic_atom": -1.1}, {"order": "parallel spins", "energy_meV_per_magnetic_atom": 0}, {"order": "spins opposed in all of the Cr–Mn pairs at 2.95 Å, all at 5.11 Å and none at 5.63 Å", "energy_meV_per_magnetic_atom": 21}, {"order": "Cr opposed to Mn (spins opposed in all of the Cr–Mn pairs at 2.95 Å, all at 5.11 Å and all at 5.63 Å)", "energy_meV_per_magnetic_atom": 21}]}, "structure": {"cell": {"a": 5.874, "c": 16.153}, "sites": [["Na", "9d", 0.5, 0, 0.5], ["Mn", "3a", 0, 0, 0], ["Cr", "9e", 0.5, 0, 0], ["O", "6c", 0, 0, 0.2677], ["O", "18h", 0.1601, 0.8399, 0.063]], "relaxed_in": "r²SCAN+U (U = 1.7 eV on Mn and 1 eV on Cr)", "starting_structure": "a calculated one, made by putting other elements into a structure from the Materials Project or the Crystallography Open Database and relaxing it with the learned potential PET-OMat"}, "ground_state": {"method": "r²SCAN+U", "program": "dft", "energy_above_hull_meV_per_atom": 0}, "notes_on_the_results": {"notes": ["By their coarse meshes of k-points, the list's energies can be several meV off.", "Spins are opposed in 2/3 of the Cr–Cr pairs at 2.94 Å and in 1/3 of the Cr–Mn pairs at 2.94 Å.", "This is the lowest state found from ten collinear starts. The list's distances and energies, per Mn or Cr atom, are from rougher runs with fewer k-points, on the structure relaxed from parallel spins. With the two compared states relaxed and with the full k-points, this state lies 11.4 meV per Mn or Cr atom below parallel spins. The list leaves out further states, from +0.1 up.", "By our own fit to the orders' energies, the couplings compete. So a non-collinear order, which this search leaves out, may be lower on the undistorted crystal, although this order's distortion can make up for that.", "In its magnetic order, a distortion shifts atoms by up to 0.02 Å, which is averaged out in the structure that is given."]}}